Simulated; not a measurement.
{"formula": "PtScTaO6", "space_group": "P4_2nm", "property": "orbital make-up of the electronic states", "method": {"name": "r²SCAN, with Löwdin's projections of the states", "program": "our DFT code", "known_error": "In our tests on 61 crystals, our DFT code and VASP agreed within 0.05 eV on a centre and 1 point on a share nine times in ten, but another choice of orbitals often changes a share by 10 to 60% of itself, and typically moves a centre by 0.1 eV, or by 0.3 for an early metal's d and 0.7 for a metal's p."}, "notes": ["Our DFT code projects the states on free atoms' orbitals, made orthogonal by Löwdin's method, and our own script averages over energy, so counts and shares are approximate.", "A shell's centre is the mean energy of the middle 80% of its filled states, over all its element's atoms, and its marks are the means around their 10% and 90% points. Its count includes its share of the bonds, so a formally empty shell has one too.", "What a shell has below the lowest energy that is counted, as in the 2s bands of N, O and F, is left out, so its count can be short.", "Energies are from the valence-band top, and states are counted down to −12 eV. A shell may have gaps between its marks, so its centre is a mean and needn't be a level. Weight in a distant band can pull a mark far out, and the centre too.", "The shares of the highest filled and the lowest empty state are means over any states that are degenerate with them. Those within 0.3 eV can differ, since a flatter band nearby can outweigh that state.", "The rest of the states lies in shells that aren't named, such as most elements' outer s, or in no orbital, as between the atoms. Most metals' empty p shells aren't projected on, so their neighbours' counts and shares take in part of that weight.", "The d shell of Sc is wide enough to take in part of the neighbours' states, so its weight in the filled states can be too high.", "These states are calculated without spin–orbit coupling, which would split Pt 5d and Ta 5d.", "The remaining notes are on the crystal's structure and ground state.", "In our tests on compounds of Rh, Ir, Pd, Pt or Au with oxygen or a halogen, the gap in r²SCAN was typically 30 to 50% narrower than HSE06's, which may itself be too wide."], "values": {"filled_shells": {"Pt 5d": {"electrons_per_atom": 7.6, "centre_eV": -3.69, "lower_mark_eV": -6.6, "upper_mark_eV": -0.5}, "Sc 3d": {"electrons_per_atom": 1.1, "centre_eV": -3.7, "lower_mark_eV": -6.1, "upper_mark_eV": -1.3}, "Ta 5d": {"electrons_per_atom": 2.3, "centre_eV": -4.57, "lower_mark_eV": -6.7, "upper_mark_eV": -1.8}, "O 2p": {"electrons_per_atom": 4.9, "centre_eV": -3.46, "lower_mark_eV": -6.2, "upper_mark_eV": -1.1}}, "shares_within_0.3_eV_of_the_valence_band_top_percent": {"O 2p": 60, "Pt 5d": 36, "Ta 5d": 2, "Sc 3d": 1, "the rest": 1}, "shares_within_0.3_eV_of_the_conduction_band_bottom_percent": {"Pt 5d": 38, "Ta 5d": 25, "O 2p": 19, "Sc 3d": 10, "the rest": 8}, "shares_of_the_highest_filled_state_percent": {"O 2p": 63, "Pt 5d": 34, "Sc 3d": 1, "Ta 5d": 1, "the rest": 1}, "shares_of_the_lowest_empty_state_percent": {"Pt 5d": 39, "Ta 5d": 27, "O 2p": 16, "Sc 3d": 11, "the rest": 8}}, "structure": {"cell": {"a": 4.707, "c": 9.396}, "sites": [["Pt", "2a", 0, 0, 0], ["Sc", "2a", 0, 0, 0.3295], ["Ta", "2a", 0, 0, 0.6619], ["O", "4c", 0.1857, 0.1857, 0.8305], ["O", "4c", 0.1994, 0.1994, 0.1618], ["O", "4c", 0.1997, 0.1997, 0.5096]], "relaxed_in": "r²SCAN", "starting_structure": "a calculated one from the Alexandria database"}, "ground_state": {"method": "r²SCAN", "program": "our DFT code", "energy_above_hull_meV_per_atom": 53, "magnetic_order": "none"}, "run_times": {"this_property": ["Our DFT code, r²SCAN single point with density of states (18 atoms, 108 k-points, 864-point k-mesh for the density of states): 25 s on 16 vCPUs (AMD EPYC)."]}}